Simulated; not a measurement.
{"material": "amorphous Si₅₅N₃₈O₇ at 2.349 g/cm³", "family": "covalent amorphous films", "design": {"base": "Si", "second": "N", "second_percent": 38, "third": "O", "third_percent": 7, "fourth": null, "fourth_percent": 0, "packing": 85}, "nominal_atomic_percent": {"N": 38.0, "O": 7.0, "Si": 55.0}, "method": "One cell of this glass, which learned potentials quenched from the melt and DFT then relaxed. One cell's values scatter about the glass's. Springs hindered gas molecules from forming while it was hot, and where there is Si they also hinder any O from bonding to C or H. The density is an input. So fast a quench leaves far more dangling bonds than a real film has, and the composition may really crystallise or unmix. VASP then calculated the cells in r²SCAN+rVV10 at one k-point, without spin. A cell counts as relaxed if no force is over 0.15 eV/Å. A learned potential proposes how the ions follow a strain or a field, and directions in which it slides are pinned. That can leave one cell's modulus a fifth too high. The moduli are Voigt's averages, an upper bound. Neighbours are counted within 0.4 Å of the sum of their covalent radii but not across four-membered rings, and their means are over the atoms other than hydrogen. The mean bond length averages each kind of bond's median, and leaves out bonds to hydrogen. The formation energy is from the elements' crystals and molecules, whose runs had their own cutoff and k-meshes, with no correction. The electrons' responses are plain r²SCAN's. The spectrum is of independent electrons on a finer mesh, with the empty bands raised by HSE06's shift. The index is at 633 nm, from ε∞ in a finite field, with that spectrum's dispersion. A defect's absorption can pull a cell's index below √ε∞.", "check_against_measurements": {"summary": "Against measurements on deposited films, at their measured densities, this method's mean error, and its root-mean-square error in a change, were: Young's modulus 15% high and 31% (9 cases, and 4 with no value); index 31% high and 76% (10 cases, and 7 with no value); dielectric constant κ 4% low and 23% (13 cases, and 1 with no value). Over amorphous materials of all sorts, they were 1% high and 2% for 50 bond lengths, and 1% high and 13% for 53 coordination numbers. The index did no better than predicting no change. No formation energy or thermal conductivity was compared.", "properties": {"Young's modulus": {"bar": "missed, with an error in a change of 31%, against a bar of 22% and 143% for predicting no change", "least_change_taken_as_resolved": "37%"}, "dielectric constant κ": {"bar": "missed, with an error in a change of 23%, against a bar of 15% and 40% for predicting no change", "least_change_taken_as_resolved": "27%"}, "mean bond length": {"bar": "missed, with an error in a change of 2.7% among films, against a bar of 2% and 22% for predicting no change", "least_change_taken_as_resolved": "4%"}, "mean coordination number": {"bar": "missed, with an error in a change of 13% (15% among films), against a bar of 10% and 69% for predicting no change", "least_change_taken_as_resolved": "17%"}}, "failed": {"refractive index": "an error in a change of 76%, against a bar of 3.5% and 18% for predicting no change"}}, "atoms_in_the_cell": {"N": 38, "O": 7, "Si": 55}, "density_g_per_cm3": 2.349, "youngs_modulus_gpa": 135.886, "mean_coordination": 3.36, "mean_bond_length_angstrom": 1.911, "formation_energy_ev_per_atom": -0.83, "pressure_gpa": -7.764, "bulk_modulus_gpa": 69.022, "shear_modulus_gpa": 57.978, "hse06_gap_between_levels_at_gamma_ev": 0.955, "failures": ["It gave no response to a field. Its ε∞ was very uneven or far too large, as a level in the gap can make it, and is left out."], "structure_from_the_learned_potential": {"cubic_cell_side_angstrom": 11.566, "positions_angstrom": {"N": [[6.142, 4.323, 2.864], [5.294, 0.804, 6.644], [3.486, 3.225, 7.34], [10.698, 10.167, 3.429], [5.028, 7.354, 10.83], [1.145, 2.983, 3.315], [10.398, 5.0, 8.136], [10.808, 7.335, 3.836], [11.208, 1.097, 2.052], [5.669, 3.324, 5.464], [1.451, 5.684, 3.253], [1.809, 3.858, 1.021], [6.157, 11.54, 9.563], [2.221, 2.656, 9.944], [8.675, 8.541, 2.341], [11.247, 3.987, 10.607], [10.02, 1.207, 11.015], [6.126, 2.485, 8.257], [1.125, 0.305, 11.249], [0.69, 3.058, 7.24], [10.945, 4.921, 5.326], [3.862, 0.474, 10.946], [6.191, 4.99, 9.838], [8.541, 0.093, 1.989], [9.303, 3.016, 0.95], [6.464, 7.081, 3.367], [4.059, 3.065, 2.628], [5.816, 0.231, 0.912], [6.318, 10.022, 2.951], [8.606, 3.314, 9.561], [7.985, 4.821, 4.837], [7.616, 4.757, 7.527], [6.142, 1.131, 3.721], [8.849, 5.617, 2.426], [9.859, 3.099, 3.59], [1.955, 0.756, 8.46], [11.256, 1.156, 5.007], [9.567, 2.954, 6.547]], "O": [[6.893, 10.501, 5.732], [6.191, 2.436, 10.867], [9.387, 10.985, 5.679], [7.926, 7.153, 9.039], [7.903, 0.341, 7.629], [8.577, 9.345, 7.618], [10.714, 6.98, 1.125]], "Si": [[11.136, 11.548, 10.412], [5.567, 0.925, 10.916], [4.907, 7.408, 4.34], [3.42, 5.05, 7.44], [7.346, 5.484, 3.341], [6.766, 0.069, 2.353], [1.264, 0.646, 1.423], [11.291, 2.055, 3.54], [4.54, 8.061, 9.245], [5.741, 0.003, 5.165], [6.779, 3.35, 9.615], [10.171, 9.615, 11.269], [1.648, 6.357, 6.546], [6.233, 9.786, 9.786], [2.427, 2.598, 2.156], [0.084, 4.709, 6.913], [1.064, 7.206, 9.877], [2.368, 0.934, 10.203], [9.504, 10.109, 2.07], [6.398, 0.799, 8.058], [4.632, 4.66, 1.946], [0.741, 4.403, 2.322], [9.848, 4.144, 2.164], [1.779, 8.29, 7.861], [4.312, 10.824, 0.666], [8.21, 10.629, 6.677], [11.2, 5.364, 9.571], [11.067, 1.886, 6.64], [5.623, 8.744, 0.23], [2.749, 5.556, 9.785], [0.587, 9.736, 6.442], [10.829, 11.03, 4.946], [8.238, 8.783, 9.147], [6.931, 8.484, 2.375], [9.741, 7.125, 2.449], [1.491, 3.871, 10.894], [3.053, 6.429, 2.911], [5.538, 2.855, 3.711], [0.226, 8.048, 0.388], [4.9, 5.58, 10.952], [0.353, 0.075, 8.054], [6.852, 5.995, 8.523], [0.184, 8.816, 3.872], [5.015, 2.525, 6.875], [9.796, 2.935, 10.822], [4.746, 9.901, 3.878], [6.726, 4.673, 6.01], [0.348, 6.148, 4.542], [9.058, 3.911, 7.962], [5.261, 6.421, 6.686], [1.89, 8.443, 2.143], [2.093, 2.491, 8.148], [9.512, 3.957, 5.053], [9.679, 1.279, 1.187], [2.807, 10.534, 2.358]]}}, "structure_relaxed_by_dft": {"cubic_cell_side_angstrom": 11.566, "positions_angstrom": {"N": [[6.155, 4.318, 2.871], [5.272, 0.856, 6.66], [3.489, 3.258, 7.367], [10.714, 10.125, 3.411], [5.099, 7.409, 10.737], [1.141, 2.95, 3.331], [10.446, 4.95, 8.145], [10.832, 7.32, 3.823], [11.222, 1.072, 2.055], [5.674, 3.358, 5.478], [1.465, 5.653, 3.281], [1.804, 3.845, 1.041], [6.203, 0.026, 9.573], [2.24, 2.657, 9.955], [8.678, 8.524, 2.336], [11.263, 3.964, 10.613], [10.042, 1.21, 11.027], [6.141, 2.532, 8.267], [1.144, 0.314, 11.253], [0.702, 3.022, 7.216], [10.93, 4.904, 5.322], [3.891, 0.476, 10.953], [6.24, 5.033, 9.848], [8.551, 0.077, 1.999], [9.314, 3.008, 0.964], [6.466, 7.073, 3.367], [4.058, 3.07, 2.646], [5.84, 0.233, 0.924], [6.329, 10.018, 2.964], [8.613, 3.32, 9.577], [7.992, 4.809, 4.832], [7.665, 4.781, 7.526], [6.137, 1.12, 3.755], [8.868, 5.603, 2.427], [9.861, 3.07, 3.596], [1.991, 0.754, 8.465], [11.198, 1.102, 5.023], [9.57, 2.938, 6.558]], "O": [[6.718, 10.42, 5.873], [6.194, 2.47, 10.885], [9.121, 11.002, 5.456], [8.001, 7.192, 9.044], [7.889, 0.383, 7.573], [8.628, 9.406, 7.621], [10.718, 6.985, 1.108]], "Si": [[11.156, 0.003, 10.415], [5.593, 0.947, 10.938], [4.926, 7.418, 4.345], [3.429, 5.068, 7.502], [7.362, 5.48, 3.342], [6.774, 0.066, 2.381], [1.283, 0.624, 1.431], [11.285, 2.014, 3.56], [4.606, 8.116, 9.135], [5.68, 11.558, 5.204], [6.798, 3.378, 9.634], [10.163, 9.625, 11.218], [1.66, 6.308, 6.55], [6.267, 9.835, 9.766], [2.427, 2.581, 2.162], [0.099, 4.667, 6.892], [1.05, 7.217, 9.838], [2.394, 0.934, 10.21], [9.512, 10.09, 2.072], [6.4, 0.845, 8.06], [4.643, 4.663, 1.966], [0.743, 4.378, 2.355], [9.851, 4.126, 2.182], [1.492, 8.274, 7.763], [4.341, 10.817, 0.667], [8.131, 10.631, 6.65], [11.251, 5.336, 9.572], [11.045, 1.849, 6.656], [5.652, 8.776, 0.197], [2.742, 5.579, 9.801], [0.33, 9.771, 6.501], [10.663, 10.99, 4.939], [8.293, 8.837, 9.165], [6.931, 8.478, 2.352], [9.757, 7.114, 2.454], [1.505, 3.867, 10.908], [3.031, 6.424, 2.901], [5.548, 2.854, 3.736], [0.205, 8.046, 0.334], [4.935, 5.638, 10.931], [0.381, 0.069, 8.073], [6.923, 6.027, 8.524], [0.27, 8.795, 3.852], [5.02, 2.571, 6.891], [9.8, 2.929, 10.838], [4.737, 9.887, 3.848], [6.742, 4.71, 6.016], [0.345, 6.142, 4.559], [9.078, 3.898, 7.968], [5.274, 6.422, 6.753], [1.875, 8.405, 2.041], [2.101, 2.488, 8.157], [9.507, 3.931, 5.059], [9.691, 1.26, 1.2], [2.801, 10.479, 2.332]]}}, "run_times": ["melt and quenches on learned NEPs in LAMMPS, and an anneal on PET-MAD-S 1.6, 6 runs (100 atoms): 2,202 to 4,108 s each on 4 vCPUs (AMD EPYC, Intel Xeon).", "r²SCAN+rVV10 relaxation in VASP, 6 runs (100 atoms): 453 to 861 s each on 16 vCPUs (AMD EPYC, Intel Xeon).", "r²SCAN response to a field in VASP, 3 runs (100 atoms): 1,033 to 2,479 s each on 16 vCPUs (AMD EPYC, Intel Xeon).", "r²SCAN response to a field in VASP (again, by damped steps, as the Born charges had missed their sum rule), 3 runs (100 atoms): 3,086 to 4,897 s each on 16 vCPUs (AMD EPYC, Intel Xeon).", "r²SCAN+rVV10 force constants in VASP, 3 runs (100 atoms): 529 to 1,440 s each on 16 vCPUs (AMD EPYC).", "r²SCAN+rVV10 elastic constants in VASP, 6 runs (100 atoms): 1,012 to 2,833 s each on 16 vCPUs (AMD EPYC).", "HSE06 levels in VASP, 4 runs (100 atoms): 105 to 225 s each on 16 vCPUs (AMD EPYC, Intel Xeon).", "r²SCAN optical spectrum in VASP, 4 runs (100 atoms): 471 to 912 s each on 16 vCPUs (AMD EPYC, Intel Xeon).", "r²SCAN response to a field in VASP, with no result: 2,130 s on 16 vCPUs (AMD EPYC)."]}